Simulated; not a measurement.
{"formula": "PrCuPb", "space_group": "P6_3/mmc", "property": "electron–phonon coupling and superconductivity", "method": {"name": "An attempt at harmonic phonons and their coupling to the electrons by linear response in r²SCAN, without spin–orbit coupling", "program": "our DFT code", "known_error": "In our tests, several metals that have been made had an imaginary phonon in PBEsol, and of the 48 that didn't, three had one in r²SCAN."}, "notes": ["The remaining notes are on the crystal's structure and ground state.", "A real form can lie above another if it is made at high pressure or temperature. DFT can also misrank two forms, as r²SCAN puts rutile above anatase, and hcp Co above bcc.", "Pr is calculated as trivalent, with its 4f electrons held in the core, so their moment and levels are left out. Its PAW file is pslibrary's, regenerated with an added f projector that was set by agreement with VASP.", "The ground state's values with spin–orbit coupling are our DFT code's without it, plus the changes that VASP finds in r²SCAN, since our DFT code can't add it with our PAW files that hold 4f electrons in the core."], "structure": {"cell": {"a": 4.617, "c": 8.095}, "sites": [["Pr", "2a", 0, 0, 0], ["Cu", "2c", "1/3", "2/3", 0.25], ["Pb", "2d", "1/3", "2/3", 0.75]], "relaxed_in": "r²SCAN", "starting_structure": "a calculated one from the Materials Project"}, "values": {"electron_phonon_coupling_lambda": null, "superconducting_temperature_without_4f_moments_K": null}, "ground_state": {"method": "r²SCAN", "program": "our DFT code", "energy_above_hull_meV_per_atom": 46, "magnetic_order_without_4f_moments": "none"}, "notes_on_the_results": {"notes": ["No value is given. In r²SCAN it has an imaginary harmonic phonon, of 7.8i meV at Γ. The crystal may distort, or be held by its atoms' own motion, or the functional may be wrong. In that phonon, Cu has 91% of the atoms' mean square displacement. That displacement is 100% along c. Of the mean square motion between Cu and its nearest neighbours (Pb), nearly all is across the bonds. Spin–orbit coupling is left out, which may matter with Pb.", "The remaining notes are on the crystal's structure and ground state.", "The crystal lies 46 meV per atom above another structure of this formula, one from Alexandria in space group F-43m."]}, "run_times": {"this_property": ["Our DFT code, r²SCAN single point, 2 runs (6 atoms): 5 s (75 k-points) and 22 s (726 k-points) on 4 vCPUs (Intel Xeon).", "Our DFT code, r²SCAN relaxation (6 atoms, 320 k-points, 2 steps): 12 s on 4 vCPUs (Intel Xeon).", "Our DFT code, r²SCAN DFPT electron–phonon coupling with its ground state, Boltzmann resistivity and Eliashberg equations, stopped early after an imaginary phonon (6 atoms, 144 k-points, 18-point q-mesh): 2.0 min on 16 vCPUs (Intel Xeon).", "Together these used 35 vCPU-minutes."]}}